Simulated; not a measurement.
{"formula": "CoPt2Cu", "space_group": "Cmmm", "property": "band gap", "method": {"name": "HSE06, without phonons or spin–orbit coupling", "program": "dft", "known_error": "In our tests HSE06 closed several narrow gaps, of up to 0.3 eV, and an optical one of 0.75 eV. A zero can also be false where the real crystal has a lower symmetry."}, "notes": ["The remaining notes are on the crystal's structure and ground state.", "r²SCAN puts the magnetic metals Cr, Fe and Co too low in energy beside many of their compounds, so one that has been made can seem unstable, most of all where that element is among its competing phases.", "r²SCAN can give a metal moments that are too large, or that the real one lacks, and can choose the wrong order."], "structure": {"cell": {"a": 5.46, "b": 7.239, "c": 2.728}, "sites": [["Co", "2a", 0, 0, 0], ["Pt", "4f", 0.25, 0.25, 0.5], ["Cu", "2b", 0.5, 0, 0]], "relaxed_in": "r²SCAN", "starting_structure": "a calculated one from the Alexandria database"}, "values": {"band_gap_eV": 0.0}, "ground_state": {"method": "r²SCAN", "program": "dft", "energy_above_hull_meV_per_atom": 32, "band_gap_eV": 0.0, "band_gap_with_spin_orbit_eV": 0.0, "magnetic_order": "antiferromagnetic"}, "notes_on_the_results": {"notes": ["The remaining notes are on the crystal's structure and ground state.", "The crystal lies 32 meV per atom above another structure of this formula, one from Alexandria in space group P4/mmm."]}, "run_times": {"this_property": ["HSE06 single point with band energies (8 atoms, 162 k-points, bands at 12 k-points, spin-polarised): 55 s on 16 vCPUs (Intel Xeon).", "HSE06 single point (8 atoms, 162 k-points, spin-polarised): 61 s on 16 vCPUs (Intel Xeon).", "Together these used 31 vCPU-minutes."]}}